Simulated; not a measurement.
{"formula": "La2Rh3Sn", "space_group": "R-3m", "property": "plasma frequency and Fermi velocity", "method": {"name": "r²SCAN", "program": "The DFT code and BoltzTraP2 26.3.1", "known_error": "In our tests on 28 metals, its plasma frequencies missed the measured ones by 13% in the median and were mostly too high, most of all in the magnets Fe and FeSn, at 1.7 and 2.6 times the measured."}, "notes": ["BoltzTraP2 interpolated the bands from 189 irreducible k-points. The sums over the Fermi surface are at 300 K, without spin–orbit coupling. The plasma frequency is Drude's, unscreened. All electrons are taken to have one mean free path λ, which isn't calculated. Correlations that make electrons heavier are left out."], "values": {"plasma_frequency_eV": 4.24, "rms_fermi_velocity_1e5_m_per_s": 5.35, "resistivity_times_mean_free_path_1e-16_ohm_m2": 15.0, "lowest_plasma_frequency_eV": 3.83, "highest_plasma_frequency_eV": 4.96, "resistivity_times_mean_free_path_along_best_axis_1e-16_ohm_m2": 11.7, "resistivity_times_mean_free_path_along_worst_axis_1e-16_ohm_m2": 17.6}, "structure": {"cell": {"a": 5.86, "c": 12.397}, "sites": [["La", "6c", 0, 0, 0.3674], ["Rh", "9d", 0.5, 0, 0.5], ["Sn", "3a", 0, 0, 0]], "relaxed_in": "r²SCAN", "starting_structure": "a calculated one from the Alexandria database"}, "ground_state": {"method": "r²SCAN", "program": "dft", "energy_above_hull_meV_per_atom": 18, "magnetic_order": "none"}, "notes_on_the_results": {"notes": ["The plasma frequency is 3.83 eV in the ab plane and 4.96 along c, with a root mean square of 4.24. On their own k-mesh, these sums have 0.49 states per eV and atom at the Fermi level.", "The resistivity times λ is 17.6 × 10⁻¹⁶ Ω m² in the ab plane and 11.7 along c, with a harmonic mean of 15.0."]}, "run_times": {"this_property": ["r²SCAN single point with band energies, 2 runs (6 atoms, 500 k-points): 16 s (bands at 77 k-points) and 19 s (bands at 189 k-points) on 4 vCPUs (AMD EPYC).", "r²SCAN single point with band energies (6 atoms, 500 k-points, bands at 320 k-points): 12 s on 16 vCPUs (AMD EPYC).", "BoltzTraP2, band interpolation and Boltzmann transport, 2 runs (6 atoms, 6 bands): 3 s (77 irreducible k-points) and 3 s (189 irreducible k-points) on 4 vCPUs (AMD EPYC).", "Together these used 5.9 vCPU-minutes."]}}